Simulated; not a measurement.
{"formula": "Ca2Ag6Ga3", "space_group": "P-62m", "property": "orbital make-up of the electronic states", "method": {"name": "r²SCAN, with Löwdin's projections of the states", "program": "our DFT code", "known_error": "In our tests on 61 crystals, our DFT code and VASP agreed within 0.05 eV on a centre and 1 point on a share nine times in ten, but another choice of orbitals often changes a share by 10 to 60% of itself, and typically moves a centre by 0.1 eV, or by 0.3 for an early metal's d and 0.7 for a metal's p."}, "notes": ["Our DFT code projects the states on free atoms' orbitals, made orthogonal by Löwdin's method, and our own script averages over energy, so counts and shares are approximate.", "A shell's centre is the mean energy of the middle 80% of its filled states, over all its element's atoms, and its marks are the means around their 10% and 90% points. Its count includes its share of the bonds, so a formally empty shell has one too.", "Energies are from the Fermi level, and states are counted down to −12 eV, or −17 for Ga 4s and Ga 4p. A shell may have gaps between its marks, so its centre is a mean and needn't be a level. Weight in a distant band can pull a mark far out, and the centre too.", "Densities of states are of both spins, and are converged to about 5%, except beside narrow peaks and in dips. Those at the Fermi level are averaged over about 0.1 eV, so beside a steep edge they take in its tail.", "The rest of the states lies in shells that aren't named, such as most elements' outer s, or in no orbital, as between the atoms. Most metals' empty p shells aren't projected on, so their neighbours' counts and shares take in part of that weight.", "The empty d shell of Ca is projected on for the shares, and not for the counts.", "The d shell of Ca is wide enough to take in part of the neighbours' states, so its weight at the Fermi level can be too high."], "structure": {"cell": {"a": 7.641, "c": 4.489}, "sites": [["Ca", "2c", "1/3", "2/3", 0], ["Ag", "3f", 0.2122, 0, 0], ["Ag", "3g", 0.7285, 0, 0.5], ["Ga", "3g", 0.3929, 0, 0.5]], "relaxed_in": "r²SCAN", "starting_structure": "a calculated one from the Alexandria database"}, "values": {"filled_shells": {"Ag 4d": {"electrons_per_atom": 9.8, "centre_eV": -5.12, "lower_mark_eV": -6.0, "upper_mark_eV": -4.1}, "Ga 4s": {"electrons_per_atom": 1.5, "centre_eV": -6.4, "lower_mark_eV": -8.2, "upper_mark_eV": -1.8}, "Ga 4p": {"electrons_per_atom": 2.8, "centre_eV": -2.37, "lower_mark_eV": -5.6, "upper_mark_eV": -0.3}}, "states_at_the_fermi_level_per_eV_per_atom": 0.4, "mean_states_per_eV_per_atom_in_ranges_from_the_fermi_level": {"−1.5 to 0 eV": 0.37, "−0.3 to 0 eV": 0.39, "0 to 0.3 eV": 0.45, "0 to 1.5 eV": 0.4}, "shares_at_the_fermi_level_percent": {"Ga 4p": 46, "Ca 3d": 19, "Ag 4d": 8, "Ga 4s": 4, "the rest": 23}, "states_at_the_fermi_level_per_eV_per_atom_of_its_element": {"Ca 3d": 0.42, "Ag 4d": 0.058, "Ga 4s": 0.059, "Ga 4p": 0.69}}, "ground_state": {"method": "r²SCAN", "program": "our DFT code", "energy_above_hull_meV_per_atom": 77, "magnetic_order": "none"}, "notes_on_the_results": {"notes": ["Within 1.5 eV of the Fermi level the density of states, per eV and atom and averaged over about 0.1 eV, is highest (0.63) at +1.00 eV. Within 1.5 eV of the Fermi level it is lowest (0.24) at +0.70 eV."]}, "run_times": {"this_property": ["Our DFT code, r²SCAN single point with density of states, 2 runs (11 atoms, 288 k-points, 1,500-point k-mesh for the density of states): 44 to 59 s each on 16 vCPUs (Intel Xeon).", "Of these, the runs added for the analysis of the shells (methods run: r²SCAN) used 16 vCPU-minutes.", "Of these, the runs added for the analysis of the Fermi level (methods run: r²SCAN) used 12 vCPU-minutes.", "A calculation may also rest on runs that weren't added for it."]}}